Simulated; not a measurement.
{"material": "amorphous SiO₂/largely crystalline HfO₂ with an oxide layer of 50% Lu and 50% Sr", "family": "dipole layers between amorphous silica and largely crystalline hafnia", "design": {"dopant": "Sr", "codopant": "Lu", "share": 50}, "added_cations_1e14_per_cm2": {"Lu": 3.63, "Sr": 3.63}, "method": "Learned potentials made this structure. NEP89 quenched the two films, and PET-MAD relaxed them, and then, with every mass set to 25 u, melted the middle of the stack at 5000 K, held it at 3200 K for 4.5 ps, cooled it to 1400 K in 9 ps and then to 100 K, and relaxed it. r²SCAN at 500 eV (PAW, Γ point, dipole correction) then relaxed it for up to 12 steps, towards 0.12 eV/Å. Atoms tagged 0 stayed where the potentials put them, and those tagged 2 moved as one body. The undoped stacks' and crystalline oxides' values were calculated beforehand in the DFT code, with the same PAW files. A threshold shift is the vacuum step of a blank, which is the same stack with a layer of HfO₂, less this stack's.", "check_against_measurements": "This method missed its check: for six elements, differences between mean shifts were 0.32 V off, where 0.25 was allowed and predicting no change gives 0.44. That supports a large change's direction, and not its size. The other quantities are unchecked. No measured shift was compared for Lu. Measured with Sr alone, in other stacks: the most negative of five caps of unknown dose (Kirsch et al., Applied Physics Letters, 2008), whose shifts were 0.25 to 0.6 V in size (Sivasubramani et al., VLSI Symposium 2007).", "limits": "There is no silicon channel, gate metal or fixed charge, and the layer was put at the interface by hand. The potentials have no explicit long-range electrostatics. PET-MAD's energies favour large dipoles more than r²SCAN's do, so it probably exaggerates differences between layers. The slab's free faces can set its gap. The melt's height is fixed by an assumed volume for each oxide, which the added thickness mostly repeats.", "note": "This is one small glass. Its step scatters from glass to glass by 0.6 to 1.2 V, depending on the layer, so only the mean of many is a prediction. A state's shares are as the DFT code divides it among the atoms, and another division would give other shares.", "zero_of_the_shifts": "The blank only adds HfO₂ to HfO₂, which should shift nothing, yet its vacuum step lies 0.26 ± 0.05 V from that of the stack with no layer, for an unknown cause. So the zero of these shifts is unsure by about that much, and those from the blank were mostly more negative than the measured ones.", "threshold_shift_of_all_cells_V": {"mean": -0.801, "standard_error": 0.08, "cells": 128, "mean_from_the_stack_with_no_layer": -0.537}, "r2SCAN": {"vacuum_step_hafnia_less_silica_eV": -0.376, "slab_gap_eV": 4.124, "highest_filled_state_shares": {"Si": 0.01, "O": 0.92, "Hf": 0.02, "Sr": 0.01, "Lu": 0.04}, "lowest_empty_state_shares": {"Si": 0.0, "O": 0.39, "Hf": 0.6, "Sr": 0.0, "Lu": 0.0}, "threshold_shift_V": -0.865, "largest_force_left_eV_per_angstrom": 0.738, "dopants": {"Lu": {"effective_coordination_number": 5.5, "oxygen_bond_angstrom": 2.211, "share_of_its_oxygens_on_Si": 0.22, "share_of_its_oxygens_on_Hf": 0.78}, "Sr": {"effective_coordination_number": 4.67, "oxygen_bond_angstrom": 2.518, "share_of_its_oxygens_on_Si": 0.62, "share_of_its_oxygens_on_Hf": 0.56}}, "Si_O_Si_bridges": 43, "oxygens_on_one_Si": 11, "O_O_bonds": 0}, "structure_from_the_learned_potentials": {"cell_angstrom": [10.5, 10.5, 29.0], "elements": "Si Si O O O O Si Si O Si Si Si O O Si O O O O O Si Si Si O Si Si O O Si Si O Si O O O O O Si Si O O O O O O O O O O O Si O Si O O O Si O O O Si O O O O O O O O Si Si O O O O O Hf Hf Hf O O O Hf O O O O O Hf O Hf O Hf O O O O Hf O O Hf O Hf Hf Hf O O Hf Hf O Hf O O O O O Hf O O O O O Hf Hf Hf O Hf O Hf O O O O O O Hf O O O O O Hf O Hf Sr O O O Lu O Sr Sr Lu O O Sr O O Lu O O Lu", "tags": "111011101000100000101010100111110001000011100110010010100101111001100101112111111212122221212121122212221112112222121112212121122211112222221121111111111111111111", "positions_angstrom": [[9.324, 9.802, 13.574], [8.203, 1.007, 9.288], [2.132, 5.86, 9.775], [2.651, 1.291, 7.308], [1.558, 0.287, 10.326], [7.774, 4.92, 14.483], [4.009, 8.91, 12.604], [8.625, 1.405, 6.198], [5.588, 8.7, 12.156], [2.862, 2.906, 7.238], [1.826, 6.92, 8.591], [10.411, 3.842, 6.149], [0.047, 9.924, 12.362], [6.499, 3.457, 7.472], [7.624, 4.631, 7.516], [4.256, 3.054, 6.317], [7.015, 5.874, 6.692], [8.949, 10.359, 5.776], [10.43, 10.255, 14.915], [7.37, 8.236, 5.65], [0.19, 0.535, 11.19], [3.783, 0.12, 7.345], [2.763, 4.362, 10.087], [3.461, 9.398, 6.314], [7.13, 8.245, 11.874], [7.291, 8.768, 8.856], [8.755, 1.414, 7.842], [8.33, 0.526, 14.156], [0.276, 3.555, 11.833], [7.893, 3.941, 10.4], [8.774, 3.576, 18.455], [7.203, 6.831, 16.687], [2.096, 7.242, 5.445], [6.136, 8.044, 7.966], [7.091, 1.838, 5.712], [5.365, 5.413, 13.356], [9.135, 4.276, 7.061], [0.604, 6.722, 5.932], [6.324, 7.329, 6.503], [3.176, 3.6, 8.697], [5.109, 2.861, 13.064], [0.17, 1.932, 12.033], [7.636, 2.336, 10.045], [7.843, 4.937, 9.079], [9.776, 2.42, 5.566], [7.387, 8.013, 10.279], [1.554, 8.381, 9.28], [1.421, 3.504, 6.732], [3.222, 7.095, 7.768], [9.358, 4.078, 11.136], [3.409, 7.758, 6.29], [8.639, 8.682, 7.897], [6.798, 6.036, 13.93], [4.869, 7.239, 5.781], [3.216, 8.97, 11.179], [10.0, 7.893, 5.667], [8.78, 8.806, 6.249], [6.344, 6.974, 15.251], [7.026, 10.352, 9.104], [6.656, 4.294, 11.369], [5.247, 4.201, 12.22], [8.039, 9.474, 12.361], [4.012, 4.47, 11.128], [5.224, 0.85, 7.121], [3.758, 9.966, 8.806], [1.488, 3.633, 10.74], [3.269, 7.712, 13.396], [0.204, 5.249, 5.312], [0.657, 6.54, 7.55], [2.542, 9.565, 9.858], [5.748, 2.313, 6.6], [9.434, 0.454, 10.172], [2.695, 2.735, 15.964], [3.501, 2.113, 19.772], [7.884, 2.449, 23.683], [8.707, 0.943, 18.226], [7.049, 4.354, 19.107], [4.101, 4.016, 19.821], [4.967, 7.637, 19.451], [0.412, 4.87, 17.404], [10.306, 2.692, 15.813], [2.634, 5.954, 23.676], [9.975, 7.517, 19.629], [10.326, 2.452, 23.626], [0.809, 0.43, 17.868], [7.886, 5.948, 23.678], [2.628, 9.453, 23.68], [10.28, 7.704, 21.669], [9.031, 7.701, 23.256], [0.706, 7.686, 17.97], [6.444, 9.449, 22.155], [0.548, 2.373, 19.851], [9.032, 0.698, 23.258], [0.956, 6.048, 20.016], [7.557, 4.195, 21.866], [6.23, 9.387, 19.994], [6.015, 0.538, 17.94], [3.778, 0.7, 23.256], [5.03, 0.699, 21.671], [7.559, 0.696, 21.87], [2.234, 9.362, 18.22], [5.031, 7.698, 21.669], [3.778, 7.702, 23.253], [3.78, 4.201, 23.257], [10.154, 0.51, 19.511], [3.518, 7.699, 17.749], [7.004, 5.284, 17.196], [1.195, 5.954, 22.15], [7.461, 9.774, 18.24], [5.175, 3.995, 18.225], [6.444, 5.948, 22.154], [7.558, 7.7, 21.868], [5.03, 4.199, 21.673], [10.282, 0.7, 21.67], [0.994, 9.421, 19.992], [10.327, 5.953, 23.623], [2.201, 6.039, 18.17], [8.654, 9.497, 16.604], [3.721, 9.281, 19.713], [2.308, 7.704, 21.861], [2.309, 0.703, 21.864], [3.638, 6.077, 19.678], [6.443, 2.446, 22.156], [9.032, 1.112, 16.051], [1.192, 9.453, 22.15], [6.268, 2.693, 20.088], [4.771, 0.546, 19.457], [10.322, 9.453, 23.625], [1.195, 2.452, 22.152], [2.633, 2.453, 23.681], [8.914, 5.845, 19.564], [6.508, 7.844, 17.796], [8.927, 9.236, 19.594], [7.586, 2.468, 16.015], [5.069, 9.449, 23.623], [9.031, 4.197, 23.253], [5.075, 2.449, 23.629], [5.077, 5.953, 23.629], [7.88, 9.449, 23.688], [2.309, 4.202, 21.866], [6.22, 5.965, 20.05], [10.403, 4.304, 19.352], [10.281, 4.198, 21.667], [10.322, 8.313, 15.898], [0.784, 6.983, 12.746], [4.014, 10.277, 13.441], [2.253, 4.127, 18.884], [2.999, 5.475, 16.37], [3.094, 7.416, 15.493], [1.048, 6.74, 15.099], [5.274, 3.569, 15.826], [6.263, 0.786, 12.938], [2.163, 2.145, 17.981], [3.41, 0.435, 17.81], [7.421, 6.89, 12.687], [2.159, 0.644, 14.789], [0.672, 4.399, 13.15], [1.912, 9.058, 16.131], [1.355, 4.317, 15.435], [8.812, 6.898, 16.501], [9.525, 8.209, 14.013], [8.775, 4.245, 16.273]]}, "structure_after_r2SCAN": {"cell_angstrom": [10.5, 10.5, 29.0], "elements": "Si Si O O O O Si Si O Si Si Si O O Si O O O O O Si Si Si O Si Si O O Si Si O Si O O O O O Si Si O O O O O O O O O O O Si O Si O O O Si O O O Si O O O O O O O O Si Si O O O O O Hf Hf Hf O O O Hf O O O O O Hf O Hf O Hf O O O O Hf O O Hf O Hf Hf Hf O O Hf Hf O Hf O O O O O Hf O O O O O Hf Hf Hf O Hf O Hf O O O O O O Hf O O O O O Hf O Hf Sr O O O Lu O Sr Sr Lu O O Sr O O Lu O O Lu", "tags": "111011101000100000101010100111110001000011100110010010100101111001100101112111111212122221212121122212221112112222121112212121122211112222221121111111111111111111", "positions_angstrom": [[9.282, 9.64, 13.276], [8.121, 1.033, 9.258], [2.086, 5.826, 9.758], [2.651, 1.291, 7.308], [1.424, 0.34, 10.043], [7.905, 4.779, 14.118], [3.964, 8.617, 12.48], [8.625, 1.405, 6.198], [5.4, 8.33, 11.771], [2.862, 2.906, 7.238], [1.826, 6.92, 8.591], [10.411, 3.842, 6.149], [-0.033, 9.712, 12.039], [6.499, 3.457, 7.472], [7.624, 4.631, 7.516], [4.256, 3.054, 6.317], [7.015, 5.874, 6.692], [8.949, 10.359, 5.776], [10.407, 9.985, 14.622], [7.37, 8.236, 5.65], [0.139, 0.471, 11.04], [3.783, 0.12, 7.345], [2.643, 4.3, 10.059], [3.461, 9.398, 6.314], [6.997, 8.096, 11.743], [7.291, 8.768, 8.856], [8.755, 1.414, 7.842], [8.614, 0.601, 13.69], [0.173, 3.407, 11.685], [7.77, 3.883, 10.348], [8.586, 3.323, 18.065], [7.128, 6.641, 16.399], [2.096, 7.242, 5.445], [6.136, 8.044, 7.966], [7.091, 1.838, 5.712], [5.332, 5.144, 13.289], [9.135, 4.276, 7.061], [0.604, 6.722, 5.932], [6.324, 7.329, 6.503], [3.176, 3.6, 8.697], [4.953, 2.604, 12.943], [0.24, 1.802, 11.972], [7.476, 2.347, 9.895], [7.843, 4.937, 9.079], [9.776, 2.42, 5.566], [7.511, 7.965, 10.209], [1.627, 8.335, 9.381], [1.421, 3.504, 6.732], [3.222, 7.095, 7.768], [9.217, 3.913, 11.109], [3.409, 7.758, 6.29], [8.639, 8.682, 7.897], [6.807, 5.822, 13.666], [4.869, 7.239, 5.781], [3.136, 9.482, 11.334], [10.0, 7.893, 5.667], [8.78, 8.806, 6.249], [6.388, 6.81, 14.926], [7.026, 10.352, 9.104], [6.469, 4.175, 11.241], [5.122, 3.961, 12.129], [7.731, 9.347, 12.421], [3.813, 4.316, 11.172], [5.224, 0.85, 7.121], [3.758, 9.966, 8.806], [1.285, 3.564, 10.501], [3.056, 7.328, 12.856], [0.204, 5.249, 5.312], [0.657, 6.54, 7.55], [2.522, 9.646, 9.851], [5.748, 2.313, 6.6], [9.319, 0.503, 10.152], [2.606, 2.579, 15.524], [3.264, 1.936, 19.267], [7.651, 2.243, 23.18], [8.45, 0.748, 17.824], [6.872, 4.138, 18.722], [3.845, 3.835, 19.344], [4.763, 7.463, 18.987], [0.19, 4.762, 16.958], [10.344, 2.478, 15.629], [2.401, 5.748, 23.174], [9.706, 7.262, 19.109], [10.092, 2.246, 23.123], [0.488, 0.187, 17.324], [7.653, 5.742, 23.175], [2.394, 9.247, 23.177], [10.046, 7.498, 21.166], [8.797, 7.495, 22.752], [0.578, 7.513, 17.552], [6.21, 9.243, 21.652], [0.354, 2.147, 19.35], [8.798, 0.492, 22.755], [0.734, 5.853, 19.526], [7.323, 3.989, 21.363], [6.019, 9.248, 19.497], [5.737, 0.307, 17.356], [3.544, 0.494, 22.753], [4.796, 0.493, 21.168], [7.326, 0.49, 21.367], [2.054, 9.177, 17.792], [4.797, 7.492, 21.166], [3.544, 7.496, 22.75], [3.547, 3.995, 22.754], [9.916, 0.279, 19.051], [3.369, 7.526, 17.323], [6.918, 5.066, 16.798], [0.961, 5.748, 21.647], [7.227, 9.608, 17.716], [4.999, 3.858, 17.812], [6.211, 5.742, 21.652], [7.324, 7.494, 21.365], [4.796, 3.993, 21.17], [10.048, 0.494, 21.167], [0.787, 9.256, 19.513], [10.093, 5.747, 23.12], [2.01, 5.891, 17.718], [8.316, 9.388, 16.014], [3.526, 9.139, 19.248], [2.074, 7.498, 21.358], [2.076, 0.497, 21.361], [3.404, 5.898, 19.23], [6.21, 2.24, 21.653], [9.107, 0.85, 15.726], [0.958, 9.247, 21.647], [6.058, 2.412, 19.587], [4.57, 0.406, 18.948], [10.088, 9.247, 23.122], [0.961, 2.246, 21.649], [2.399, 2.247, 23.178], [8.677, 5.581, 19.159], [6.312, 7.622, 17.425], [8.722, 8.996, 19.043], [7.54, 2.12, 15.515], [4.835, 9.243, 23.12], [8.798, 3.991, 22.75], [4.841, 2.243, 23.126], [4.843, 5.747, 23.126], [7.646, 9.243, 23.185], [2.075, 3.996, 21.363], [6.0, 5.776, 19.571], [10.222, 4.091, 18.897], [10.047, 3.992, 21.164], [10.249, 8.066, 15.526], [0.628, 6.788, 12.375], [4.151, 9.503, 13.842], [2.027, 3.944, 18.366], [2.92, 5.318, 15.932], [3.032, 7.294, 15.038], [0.942, 6.571, 14.747], [4.851, 3.625, 15.486], [6.246, 0.652, 13.772], [1.859, 1.954, 17.478], [3.137, 0.284, 17.312], [7.327, 6.672, 12.396], [2.163, 0.406, 14.486], [0.616, 4.282, 12.946], [1.803, 8.838, 15.728], [1.233, 4.175, 15.065], [8.729, 6.861, 16.425], [9.449, 8.011, 13.649], [8.627, 3.896, 15.908]]}, "run_times": ["melt and quench of 2 cells with the learned potential PET-MAD, 64 runs (162 atoms): 1,963 to 6,374 s each on 4 vCPUs (AMD EPYC, Intel Xeon).", "r²SCAN relaxation, 128 runs (162 atoms): 132 to 959 s each on 16 vCPUs (AMD EPYC, Intel Xeon).", "HSE06 single point, 4 runs (162 atoms): 443 to 1,154 s each on 16 vCPUs (AMD EPYC, Intel Xeon)."]}